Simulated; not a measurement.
{"property": "core-level binding energies and their shifts (XPS)", "surface": "bare Ru(0001)", "species": "PCl3 (phosphorus trichloride), after a reaction on the surface. It is split into P (bonded to the surface's Ru) and 3 × Cl (bonded to the surface's Ru). Within the adsorbate 3 P–Cl bonds opened.", "structure_from": "r²SCAN+rVV10 in our DFT code relaxed it, after a search with a learned potential. That search was for the whole adsorbate and met this product on the way, so other products may lie lower, and the barrier to it wasn't calculated. In that functional it lies at -7.59 eV from the clean slab and the free adsorbate.", "series": ["Core levels of the products of the adsorption of the compounds MCl3 on bare Ru(0001), changing the central atom M", "Core levels of the products of the adsorption of PCl3 on the close-packed faces of bare metals, changing the metal", "Core levels of the products of the adsorption of PCl3 on the metals, nitrides and oxides that meet in selective deposition, changing the surface", "Core levels of the products of the adsorption of PCl3 on Ru(0001), changing how the surface is ended"], "slab": "The slab was cut from the bulk crystal, with 4 atomic layers. The lowest 2 are held at the bulk's places. Here its cell has 64 Ru, P and 3 Cl in all, on 1.01 nm², which makes 0.99 of the added species per nm².", "definition": "A binding energy is the energy that takes one electron out of that atom's core shell, with the other electrons relaxed and the nuclei held, as in the main line of an X-ray photoelectron spectrum (XPS). It counts from the Fermi level. For a shift from a gas, the clean face's work function is added. A shift is this line less the other, so that a positive one is a higher binding energy. Its initial-state part is the change in the depth of the shell's Kohn–Sham level without a hole, and its final-state part is the rest, which is negative where the hole is better screened. Satellites, multiplets and vibrations are left out.", "method": "Plane-wave PAW DFT in VASP 6.6.1, in r²SCAN, RPBE and PBEsol, all on that one structure, with a cutoff of 450 eV, real-space projectors, Gaussian smearing of 0.15 eV, a shifted 3×3 mesh, and the Coulomb kernel cut off across the vacuum. The PAW files are Ru, P_GW and Cl_GW. Each energy is the difference of two self-consistent total energies, with and without the hole (ΔSCF). The hole is spherical and has no spin, and the rest of the core is frozen. The runs have no spin. The electron goes to the Fermi level. Our own classical correction, for a charge and its mirror image with the calculated dipole, takes out the repulsion of the hole's periodic images. Charges are Bader's, from critic2, and count the hole's own. They're only a rough guide to a shift, since a hole makes its atom's basin swell, and the border between two atoms of one element moves easily. So a species' gain of Bader electrons overstates what the hole draws from the slab, most of all where its atom is bonded to the surface. A bond here is a distance within about 0.4 Å of the sum of two covalent radii.", "scale": "The calculation gives only differences, so each functional is made to match one measured line of each element, which no shift depends on: P 2p3/2 at 137.04 eV in PH3 gas (our estimate from the 136.87 eV of Perry et al., 1974, on a later calibration); Cl 2p3/2 at 207.39 eV in HCl gas (as given by Beach, 1985); Ru 3d5/2 at 280 eV from the Fermi level in ruthenium (as given by the X-Ray Data Booklet).", "known_errors": "Our lab check was on faces of metals, clean and with atoms or small molecules. r²SCAN missed 19 measured shifts of the substrate's own top atoms by 0.07 eV on average, or 20% of their mean size (RPBE by 0.06 eV and PBEsol by 0.06 eV), and by 0.1 at most, and had the right sign in 15 of the 15 of 0.2 eV or more. It missed 34 binding energies by 0.20 eV on average, or 0.05% (RPBE by 0.26 eV and PBEsol by 0.27 eV), and by 0.7 at most. In a change of those from one species or surface to another it missed by 0.29 eV, or 23% of the changes' mean size. That met our own marks. It had no case like this one, with such a species on this sort of substrate, so these values' errors may be larger. On the molecules by which we chose the PAW files, r²SCAN's shifts differed on average from those of all-electron PySCF, whose whole core relaxes, by 0.25 eV for P (7%; 6 molecules; 0.10 eV in the final-state part alone), 0.09 eV for Cl (3%; 7 molecules; 0.03 eV in the final-state part alone) and 0.34 eV for Ru (5%; 3 molecules; 0.07 eV in the final-state part alone). In tests on Al, Cu or Ru, a line moved by 0.02 eV on average and 0.07 at most with the holes twice as far apart, at the same coverage (6 holes, in PBEsol); by 0.01 eV on average and 0.02 at most with a finer k-mesh (6 holes, in PBEsol); by 0.04 eV on average and 0.14 at most with a cutoff of 600 eV and exact projectors (6 holes, in r²SCAN). At the top of a tall species the holes' distance moved one by 0.11 eV. No thicker slab of a metal was tested. No shift of a surface species from a free molecule was checked against measurements, and such a one also has the error of the face's vacuum level. The lines are for this coverage, and include the field of the species in the other cells. In three PBEsol tests outside metals, a quarter of the coverage moved a line by 0.14 to 0.37 eV, or 14 to 27% of the species' change to the vacuum level. A line also depends on its structure: bonds 0.02 Å shorter moved one molecule's Hf 4f by 0.22 eV.", "substrate": {"about": "Its own lines are of a hole in a supercell of 96 atoms of the bulk crystal, at the slab's calculated lattice. The scales' crystals have lattices of their own, so even a pure metal's line can differ a little from the one that sets its scale.", "binding_energy_eV": {"Ru 3d5/2": {"r²SCAN": 279.99, "RPBE": 280.0, "PBEsol": 279.99}}, "clean_face's_work_function_eV": {"r²SCAN": 5.05, "RPBE": 4.87, "PBEsol": 5.17}, "work_function_with_the_species_in_r²SCAN_eV": 4.99}, "lines": [{"line": "P 2p3/2", "atom": "P1", "which_is": "P, bonded to 3 Ru of the surface", "atoms_like_it_with_itself": 1, "bond_lengths_ang": {"surface Ru": [2.28, 2.29, 2.29]}, "height_over_the_clean_face's_outermost_heavy_atom_ang": 1.6, "binding_energy_eV": {"r²SCAN": 128.17, "RPBE": 128.26, "PBEsol": 128.39}, "shifts": [{"from": "free PCl3's P bonded to 3 Cl", "eV": {"r²SCAN": -6.64, "RPBE": -6.5, "PBEsol": -6.17}, "initial-state_part_in_r²SCAN_eV": -2.75, "final-state_part_in_r²SCAN_eV": -3.89}], "in_r²SCAN": {"bader_charge_without_and_with_the_hole_e": [-0.13, -0.44], "species'_gain_of_bader_electrons_with_the_hole": 1.32, "correction_for_the_hole's_images_already_included_eV": 0.0}}, {"line": "Cl 2p3/2", "atom": "Cl2", "which_is": "Cl, bonded to 3 Ru of the surface", "atoms_like_it_with_itself": 3, "bond_lengths_ang": {"surface Ru": [2.47, 2.48, 2.5]}, "height_over_the_clean_face's_outermost_heavy_atom_ang": 1.9, "binding_energy_eV": {"r²SCAN": 198.8, "RPBE": 198.87, "PBEsol": 198.92}, "shifts": [{"from": "free PCl3's Cl bonded to P", "eV": {"r²SCAN": -2.55, "RPBE": -2.55, "PBEsol": -2.28}, "initial-state_part_in_r²SCAN_eV": 0.53, "final-state_part_in_r²SCAN_eV": -3.08}], "in_r²SCAN": {"bader_charge_without_and_with_the_hole_e": [-0.47, -0.02], "species'_gain_of_bader_electrons_with_the_hole": 0.62, "correction_for_the_hole's_images_already_included_eV": -0.01}}, {"line": "Ru 3d5/2", "atom": "Ru3", "which_is": "surface Ru bonded to 9 Ru, and to Cl of the species", "atoms_like_it_with_itself": 9, "bond_lengths_ang": {"Ru": "2.57 to 2.73", "species Cl": [2.49]}, "height_over_the_clean_face's_outermost_heavy_atom_ang": 0.0, "binding_energy_eV": {"r²SCAN": 279.77, "RPBE": 279.79, "PBEsol": 279.81}, "shifts": [{"from": "the substrate's own line", "eV": {"r²SCAN": -0.22, "RPBE": -0.21, "PBEsol": -0.18}, "initial-state_part_in_r²SCAN_eV": -0.17, "final-state_part_in_r²SCAN_eV": -0.05}], "in_r²SCAN": {"bader_charge_without_and_with_the_hole_e": [0.09, -0.2], "correction_for_the_hole's_images_already_included_eV": 0.0}}, {"line": "Ru 3d5/2", "atom": "Ru4", "which_is": "surface Ru bonded to 9 Ru, and to P of the species", "atoms_like_it_with_itself": 3, "bond_lengths_ang": {"Ru": "2.55 to 2.86", "species P": [2.29]}, "height_over_the_clean_face's_outermost_heavy_atom_ang": 0.1, "binding_energy_eV": {"r²SCAN": 279.72, "RPBE": 279.72, "PBEsol": 279.71}, "shifts": [{"from": "the substrate's own line", "eV": {"r²SCAN": -0.28, "RPBE": -0.28, "PBEsol": -0.28}, "initial-state_part_in_r²SCAN_eV": -0.25, "final-state_part_in_r²SCAN_eV": -0.03}], "in_r²SCAN": {"bader_charge_without_and_with_the_hole_e": [-0.02, -0.33], "range_of_the_like_atoms'_initial-state_shifts_from_this_one_eV": [-0.15, 0.0], "correction_for_the_hole's_images_already_included_eV": 0.0}}], "agreement_of_the_functionals": {"shifts_whose_sign_they_agree_on": 4, "shifts_whose_sign_they_disagree_on": 0, "their_mean_span": "0.19 eV, or 8% of the shifts' mean size"}, "clean_face's_top_atoms'_binding_energies_in_r²SCAN_eV": ["Ru bonded to 9 Ru, 0.0 Å deep: 279.65", "Ru bonded to 12 Ru, 2.0 Å deep: 280.16"], "structure": {"about": "In Å, with z along the outward normal. The atoms with lines are numbered, and the rest of the species and the slab's nearest atoms follow.", "cell_ang": [[10.788, 0.0, 0.0], [-5.394, 9.343, 0.0], [0.0, 0.0, 19.0]], "atoms": ["P1 0.00 0.00 0.00", "Cl2 1.36 -3.93 0.31", "Ru3 8.08 -3.11 -1.63", "Ru4 -0.01 1.66 -1.58", "Cl 4.08 0.79 0.31", "Cl 6.73 -3.89 0.31", "Ru 1.41 -0.82 -1.60", "Ru -1.44 -0.82 -1.58", "Ru 5.43 -3.13 -1.64", "Ru 5.40 1.53 -1.64", "Ru 1.37 -5.44 -1.64", "Ru 4.04 -0.76 -1.63", "Ru 2.68 -3.12 -1.63", "Ru 2.74 1.56 -1.64", "Ru 6.74 -5.45 -1.63", "Ru 0.02 -3.15 -1.64", "Ru -1.34 3.84 -1.65", "Ru 6.75 -2.34 -3.69", "Ru 9.46 -2.33 -3.67", "Ru -1.33 2.32 -3.69", "Ru 1.36 2.32 -3.67", "Ru 8.11 -4.68 -3.69", "Ru 6.80 -0.76 -1.65", "Ru 0.01 -0.01 -3.69", "Ru -2.70 1.56 -1.65", "Ru 9.44 -5.45 -1.66"]}, "run_times": ["the ground state of a slab in VASP, in PBEsol and then RPBE and then r²SCAN (68 atoms): 2,270 s on 16 vCPUs (AMD EPYC).", "a core hole of a slab in VASP, in PBEsol and then RPBE and then r²SCAN, 4 runs (68 atoms): 1,376 to 1,877 s each on 16 vCPUs (AMD EPYC, Intel Xeon)."]}